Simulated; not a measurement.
{"formula": "Hg3TeS2F6", "space_group": "P-3m1", "property": "electric field gradients and quadrupole couplings", "method": {"name": "r²SCAN+rVV10", "program": "dft", "known_error": "These runs use's own PAW data, which differ from the ground state's."}, "notes": ["The gradients are for atoms at rest. Vzz is the tensor's principal value of largest size. A coupling is the size of eQVzz/h, for the isotope's tabulated quadrupole moment Q (Stone, IAEA, INDC(NDS)-0833, 2021).", "Spin–orbit coupling is left out, which can move the gradients at and beside Hg and Te. In our tests it moved some heavy elements' by next to nothing, and Bi's in Bi₂Se₃ by over half.", "We haven't compared a gradient at Hg with measurement, so the known error doesn't cover it.", "The remaining notes are on the crystal's structure and ground state.", "The gap of a halide in r²SCAN+rVV10 is typically 25 to 35% too narrow, by our tests."], "structure": {"cell": {"a": 7.769, "c": 4.638}, "sites": [["Hg", "3e", 0.5, 0, 0], ["Te", "1b", 0, 0, 0.5], ["S", "2d", "1/3", "2/3", 0.1677], ["F", "6i", 0.1287, 0.8713, 0.2564]], "relaxed_in": "r²SCAN+rVV10", "starting_structure": "a calculated one, made by putting other elements into a structure from the Materials Project or the Crystallography Open Database and relaxing it with the learned potential PET-OMat"}, "values": {"sites": {"Hg": {"Vzz_1e21_V_per_m2": -63.4, "asymmetry": 0.27, "Vzz_axis": "towards a neighbouring S", "isotope": "201Hg", "quadrupole_coupling_size_MHz": 593, "highest_NQR_line_MHz": 300}, "Te": {"Vzz_1e21_V_per_m2": 1.36, "asymmetry": 0.0}, "S": {"Vzz_1e21_V_per_m2": -11.3, "asymmetry": 0.0, "isotope": "33S", "quadrupole_coupling_size_MHz": 18.9, "highest_NQR_line_MHz": 9.46}, "F": {"Vzz_1e21_V_per_m2": 9.17, "asymmetry": 0.26}}}, "ground_state": {"method": "r²SCAN+rVV10", "program": "dft", "energy_above_hull_meV_per_atom": 98, "magnetic_order": "none"}, "run_times": {"this_property": ["r²SCAN+rVV10 single point with electric field gradients (12 atoms, 200 k-points): 30 s on 4 vCPUs (Intel Xeon)."]}}